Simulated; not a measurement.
{"material": "amorphous SiO₂/largely crystalline HfO₂ with an oxide layer of 50% Li and 50% Sc", "family": "dipole layers between amorphous silica and largely crystalline hafnia", "design": {"dopant": "Sc", "codopant": "Li", "share": 50}, "added_cations_1e14_per_cm2": {"Li": 3.63, "Sc": 3.63}, "method": "Learned potentials made this structure. NEP89 quenched the two films, and PET-MAD relaxed them, and then, with every mass set to 25 u, melted the middle of the stack at 5000 K, held it at 3200 K for 4.5 ps, cooled it to 1400 K in 9 ps and then to 100 K, and relaxed it. r²SCAN at 500 eV (PAW, Γ point, dipole correction) then relaxed it for up to 12 steps, towards 0.12 eV/Å. Atoms tagged 0 stayed where the potentials put them, and those tagged 2 moved as one body. The undoped stacks' and crystalline oxides' values were calculated beforehand in the DFT code, with the same PAW files. A threshold shift is the vacuum step of a blank, which is the same stack with a layer of HfO₂, less this stack's.", "check_against_measurements": "This method missed its check: for six elements, differences between mean shifts were 0.32 V off, where 0.25 was allowed and predicting no change gives 0.44. That supports a large change's direction, and not its size. The other quantities are unchecked. No measured shift was compared for Li. Measured with Sc alone, in other stacks: −0.05 V for a whole film of its oxide, with fixed charge taken out (Adachi et al., ECS Transactions 11(4), 157, 2007).", "limits": "There is no silicon channel, gate metal or fixed charge, and the layer was put at the interface by hand. The potentials have no explicit long-range electrostatics. PET-MAD's energies favour large dipoles more than r²SCAN's do, so it probably exaggerates differences between layers. The slab's free faces can set its gap. The melt's height is fixed by an assumed volume for each oxide, which the added thickness mostly repeats.", "note": "This is one small glass. Its step scatters from glass to glass by 0.6 to 1.2 V, depending on the layer, so only the mean of many is a prediction. A state's shares are as the DFT code divides it among the atoms, and another division would give other shares.", "zero_of_the_shifts": "The blank only adds HfO₂ to HfO₂, which should shift nothing, yet its vacuum step lies 0.26 ± 0.05 V from that of the stack with no layer, for an unknown cause. So the zero of these shifts is unsure by about that much, and those from the blank were mostly more negative than the measured ones.", "threshold_shift_of_all_cells_V": {"mean": -0.654, "standard_error": 0.082, "cells": 128, "mean_from_the_stack_with_no_layer": -0.389}, "r2SCAN": {"vacuum_step_hafnia_less_silica_eV": -1.667, "slab_gap_eV": 3.644, "highest_filled_state_shares": {"O": 0.92, "Si": 0.01, "Hf": 0.01, "Li": 0.01, "Sc": 0.05}, "lowest_empty_state_shares": {"O": 0.39, "Si": 0.0, "Hf": 0.61, "Li": 0.0, "Sc": 0.0}, "threshold_shift_V": 0.919, "largest_force_left_eV_per_angstrom": 0.052, "dopants": {"Li": {"effective_coordination_number": 2.83, "oxygen_bond_angstrom": 1.95, "share_of_its_oxygens_on_Si": 0.82, "share_of_its_oxygens_on_Hf": 0.27}, "Sc": {"effective_coordination_number": 4.67, "oxygen_bond_angstrom": 2.059, "share_of_its_oxygens_on_Si": 0.44, "share_of_its_oxygens_on_Hf": 0.56}}, "Si_O_Si_bridges": 43, "oxygens_on_one_Si": 10, "O_O_bonds": 0}, "structure_from_the_learned_potentials": {"cell_angstrom": [10.5, 10.5, 28.0], "elements": "O Si Si O Si Si O O O O O O O O Si Si O Si O O Si O Si O O O O O O O O O Si Si Si Si O Si O O O O O O O O O Si Si Si O O Si O Si Si Si O O Si O Si O O O O O O O O Si O O O O Hf O Hf Hf O O Hf O O Hf O O O O O O O O O Hf O O O O Hf Hf O Hf Hf Hf O O Hf O Hf O O Hf Hf Hf O Hf O Hf Hf O Hf O O O O O O O O O O O O Hf O O Hf O O Hf Hf O O O Li Sc O Sc Sc Li O O Li O Sc O O O Li", "tags": "0011110101001001111010101000011110000011100111111000010001011110000010012121122121112112222211121212122112222122222112121111111221211112222112121111111111111111", "positions_angstrom": [[3.792, 8.636, 7.703], [7.759, 6.128, 5.97], [9.719, 1.16, 9.483], [5.732, 9.322, 12.276], [10.432, 8.796, 8.948], [1.538, 10.328, 10.845], [2.529, 9.743, 5.774], [3.931, 5.155, 9.882], [0.84, 8.974, 7.577], [9.68, 7.355, 9.065], [9.82, 1.981, 8.105], [0.315, 0.647, 6.085], [0.996, 8.934, 10.185], [5.934, 2.507, 5.679], [5.158, 8.145, 8.444], [6.109, 0.382, 12.056], [9.258, 2.727, 13.253], [3.142, 1.352, 9.06], [7.908, 4.782, 14.408], [5.305, 6.587, 8.062], [0.982, 0.378, 13.827], [7.894, 6.068, 7.581], [8.598, 4.214, 13.078], [7.062, 10.428, 5.633], [6.502, 3.136, 9.618], [6.581, 5.103, 5.521], [7.075, 1.338, 7.831], [5.059, 8.904, 5.396], [7.426, 7.683, 5.561], [5.159, 8.218, 10.038], [3.436, 7.832, 12.034], [6.181, 0.701, 10.438], [7.92, 3.526, 10.288], [0.003, 4.905, 6.108], [1.467, 10.311, 6.858], [2.9, 5.617, 5.903], [6.392, 8.9, 7.701], [5.436, 4.038, 5.987], [0.729, 7.061, 14.903], [5.821, 6.719, 12.315], [8.749, 2.133, 10.355], [0.161, 3.307, 5.955], [8.515, 2.015, 5.782], [7.6, 4.088, 11.796], [1.505, 10.13, 12.437], [0.531, 1.046, 10.433], [4.145, 3.296, 11.628], [8.578, 1.309, 13.77], [6.085, 1.618, 9.102], [7.073, 1.446, 6.213], [10.377, 5.223, 7.707], [4.625, 1.343, 8.411], [3.629, 8.592, 6.067], [8.718, 4.792, 9.669], [6.535, 8.962, 6.062], [9.963, 1.967, 6.485], [4.356, 5.309, 8.326], [1.437, 9.736, 14.875], [9.2, 5.596, 5.387], [3.08, 3.904, 10.629], [2.996, 0.297, 10.307], [4.995, 7.982, 11.678], [9.399, 10.08, 9.108], [1.372, 5.433, 5.435], [4.016, 4.548, 5.316], [2.956, 5.472, 7.528], [5.168, 4.098, 7.602], [2.117, 0.875, 7.932], [1.567, 1.882, 13.806], [3.246, 7.139, 5.495], [9.157, 5.873, 8.56], [7.625, 0.635, 12.666], [4.356, 7.547, 22.684], [4.62, 1.077, 18.261], [0.859, 10.361, 22.64], [6.081, 10.262, 18.582], [2.75, 4.183, 16.77], [0.858, 3.741, 21.15], [4.359, 8.993, 21.162], [7.667, 6.462, 18.445], [6.11, 5.156, 20.668], [0.898, 3.269, 17.101], [2.802, 9.46, 16.941], [9.935, 6.818, 17.2], [4.357, 3.74, 21.152], [5.161, 1.226, 13.014], [4.331, 9.158, 19.037], [6.11, 10.406, 20.678], [0.857, 5.107, 22.625], [7.856, 10.36, 22.639], [7.86, 5.108, 22.625], [2.608, 5.155, 20.669], [7.928, 3.905, 19.008], [9.182, 4.323, 16.807], [0.964, 8.445, 16.386], [7.855, 2.303, 22.68], [0.629, 4.361, 15.336], [7.855, 7.548, 22.683], [6.147, 3.661, 17.01], [6.107, 6.403, 22.255], [8.003, 7.971, 17.157], [4.356, 2.301, 22.683], [0.858, 8.995, 21.165], [7.92, 2.679, 16.911], [4.135, 2.804, 17.232], [2.609, 2.626, 20.867], [9.608, 7.88, 20.873], [7.858, 8.994, 21.163], [9.607, 10.407, 20.683], [6.055, 5.004, 18.605], [6.107, 7.88, 20.872], [2.607, 10.407, 20.68], [9.607, 6.402, 22.255], [9.606, 1.159, 22.264], [2.607, 6.402, 22.255], [0.843, 9.721, 18.836], [9.398, 5.338, 18.59], [0.858, 2.303, 22.679], [9.508, 0.108, 18.472], [6.107, 1.156, 22.261], [5.454, 4.385, 13.82], [9.61, 5.799, 15.229], [7.792, 1.649, 15.168], [7.943, 9.234, 19.01], [0.575, 4.142, 18.831], [2.215, 1.826, 17.707], [7.552, 1.113, 18.12], [9.607, 2.628, 20.869], [4.362, 10.359, 22.636], [1.756, 4.506, 11.321], [4.359, 5.106, 22.625], [4.521, 3.8, 19.064], [4.936, 6.494, 18.16], [9.915, 1.8, 17.41], [4.169, 7.844, 17.049], [9.608, 5.155, 20.667], [6.106, 2.627, 20.868], [7.856, 3.742, 21.15], [2.608, 7.881, 20.872], [4.406, 2.044, 15.484], [2.76, 0.068, 18.551], [2.608, 1.158, 22.262], [9.532, 9.368, 16.875], [0.858, 7.547, 22.684], [7.873, 7.063, 15.419], [2.435, 8.67, 13.314], [2.477, 5.662, 15.416], [9.922, 5.17, 13.074], [4.178, 2.955, 13.646], [1.082, 3.803, 13.204], [5.532, 4.714, 11.894], [2.717, 2.852, 9.442], [6.141, 8.965, 16.998], [2.425, 6.433, 11.333], [4.392, 6.856, 15.313], [6.055, 6.104, 14.24], [2.29, 7.044, 17.009], [9.859, 0.36, 13.941], [2.751, 4.519, 13.839], [5.574, 0.836, 14.795]]}, "structure_after_r2SCAN": {"cell_angstrom": [10.5, 10.5, 28.0], "elements": "O Si Si O Si Si O O O O O O O O Si Si O Si O O Si O Si O O O O O O O O O Si Si Si Si O Si O O O O O O O O O Si Si Si O O Si O Si Si Si O O Si O Si O O O O O O O O Si O O O O Hf O Hf Hf O O Hf O O Hf O O O O O O O O O Hf O O O O Hf Hf O Hf Hf Hf O O Hf O Hf O O Hf Hf Hf O Hf O Hf Hf O Hf O O O O O O O O O O O O Hf O O Hf O O Hf Hf O O O Li Sc O Sc Sc Li O O Li O Sc O O O Li", "tags": "0011110101001001111010101000011110000011100111111000010001011110000010012121122121112112222211121212122112222122222112121111111221211112222112121111111111111111", "positions_angstrom": [[3.792, 8.636, 7.703], [7.759, 6.128, 5.97], [9.73, 1.154, 9.48], [5.79, 9.328, 12.266], [10.441, 8.793, 8.949], [1.562, 10.332, 10.826], [2.529, 9.743, 5.774], [3.953, 5.161, 9.886], [0.84, 8.974, 7.577], [9.684, 7.355, 9.067], [9.82, 1.981, 8.105], [0.315, 0.647, 6.085], [1.018, 8.939, 10.176], [5.934, 2.507, 5.679], [5.158, 8.145, 8.444], [6.231, 0.365, 12.025], [9.369, 2.719, 13.19], [3.144, 1.362, 9.048], [8.044, 4.744, 14.414], [5.305, 6.587, 8.062], [1.106, 0.394, 13.812], [7.894, 6.068, 7.581], [8.694, 4.206, 13.051], [7.062, 10.428, 5.633], [6.509, 3.132, 9.631], [6.581, 5.103, 5.521], [7.075, 1.338, 7.831], [5.059, 8.904, 5.396], [7.426, 7.683, 5.561], [5.166, 8.238, 10.032], [3.506, 7.806, 12.052], [6.254, 0.67, 10.407], [7.937, 3.518, 10.286], [0.003, 4.905, 6.108], [1.467, 10.311, 6.858], [2.9, 5.617, 5.903], [6.392, 8.9, 7.701], [5.436, 4.038, 5.987], [0.932, 7.091, 14.82], [5.923, 6.727, 12.244], [8.761, 2.125, 10.35], [0.161, 3.307, 5.955], [8.515, 2.015, 5.782], [7.663, 4.083, 11.802], [1.571, 10.132, 12.418], [0.541, 1.042, 10.434], [4.171, 3.26, 11.577], [8.704, 1.296, 13.706], [6.092, 1.613, 9.1], [7.073, 1.446, 6.213], [10.377, 5.223, 7.707], [4.625, 1.343, 8.411], [3.629, 8.592, 6.067], [8.72, 4.787, 9.662], [6.535, 8.962, 6.062], [9.963, 1.967, 6.485], [4.356, 5.309, 8.326], [1.579, 9.766, 14.857], [9.2, 5.596, 5.387], [3.104, 3.896, 10.6], [3.015, 0.319, 10.301], [5.055, 7.989, 11.668], [9.41, 10.076, 9.11], [1.372, 5.433, 5.435], [4.016, 4.548, 5.316], [2.956, 5.472, 7.528], [5.168, 4.098, 7.602], [2.117, 0.875, 7.932], [1.695, 1.893, 13.797], [3.246, 7.139, 5.495], [9.157, 5.873, 8.56], [7.773, 0.56, 12.619], [4.574, 7.614, 22.584], [4.821, 1.124, 18.191], [1.076, 10.428, 22.539], [6.281, 10.308, 18.48], [2.942, 4.214, 16.669], [1.076, 3.808, 21.049], [4.576, 9.06, 21.062], [7.884, 6.507, 18.337], [6.328, 5.223, 20.567], [1.109, 3.304, 17.01], [3.012, 9.487, 16.854], [10.148, 6.876, 17.113], [4.575, 3.807, 21.051], [5.363, 1.292, 12.976], [4.546, 9.201, 18.94], [6.327, 10.473, 20.577], [1.075, 5.174, 22.524], [8.073, 10.427, 22.538], [8.078, 5.174, 22.524], [2.826, 5.222, 20.568], [8.148, 3.954, 18.914], [9.384, 4.379, 16.725], [1.157, 8.452, 16.352], [8.073, 2.37, 22.58], [0.807, 4.407, 15.254], [8.073, 7.614, 22.582], [6.356, 3.724, 16.927], [6.324, 6.47, 22.154], [8.189, 8.023, 17.051], [4.573, 2.368, 22.582], [1.076, 9.061, 21.064], [8.119, 2.74, 16.825], [4.333, 2.853, 17.169], [2.826, 2.693, 20.766], [9.826, 7.947, 20.772], [8.075, 9.061, 21.062], [9.824, 10.474, 20.582], [6.273, 5.06, 18.51], [6.324, 7.947, 20.771], [2.824, 10.474, 20.579], [9.824, 6.468, 22.154], [9.824, 1.226, 22.163], [2.825, 6.469, 22.154], [1.043, 9.747, 18.728], [9.615, 5.389, 18.493], [1.075, 2.37, 22.578], [9.703, 0.15, 18.359], [6.324, 1.222, 22.16], [5.573, 4.412, 13.739], [9.784, 5.838, 15.138], [7.903, 1.659, 15.093], [8.146, 9.286, 18.912], [0.783, 4.175, 18.736], [2.413, 1.859, 17.616], [7.752, 1.164, 18.018], [9.824, 2.695, 20.768], [4.579, 10.426, 22.536], [1.793, 4.513, 11.295], [4.576, 5.173, 22.524], [4.735, 3.868, 18.974], [5.166, 6.555, 18.072], [10.106, 1.847, 17.299], [4.379, 7.88, 16.95], [9.826, 5.222, 20.566], [6.323, 2.694, 20.767], [8.074, 3.809, 21.049], [2.826, 7.948, 20.772], [4.64, 2.097, 15.435], [2.973, 0.105, 18.445], [2.825, 1.224, 22.161], [9.715, 9.41, 16.783], [1.075, 7.614, 22.583], [8.07, 7.098, 15.321], [2.43, 8.612, 13.293], [2.672, 5.701, 15.312], [10.012, 5.176, 13.028], [4.306, 2.961, 13.6], [1.194, 3.812, 13.178], [5.555, 4.757, 11.831], [2.716, 2.868, 9.404], [6.344, 9.009, 16.897], [2.5, 6.416, 11.306], [4.597, 6.86, 15.243], [6.221, 6.111, 14.164], [2.503, 7.064, 16.93], [9.986, 0.37, 13.943], [2.887, 4.53, 13.751], [5.954, 1.051, 14.74]]}, "run_times": ["melt and quench of 2 cells with the learned potential PET-MAD, 64 runs (160 atoms): 2,253 to 5,041 s each on 4 vCPUs (AMD EPYC, Intel Xeon).", "r²SCAN relaxation, 128 runs (160 atoms): 98 to 742 s each on 16 vCPUs (AMD EPYC, Intel Xeon).", "HSE06 single point, 4 runs (160 atoms): 437 to 565 s each on 16 vCPUs (AMD EPYC)."]}